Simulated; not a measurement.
{"material": "amorphous Ge₅₀Si₈Se₄₂", "nominal_atomic_percent": {"Ge": 50.0, "Se": 42.0, "Si": 8.0}, "how_its_cells_were_made": "A learned potential (a NEP) cooled 6 melts of about 100 atoms (starting temperature 1200 K) at 0.7 K/ps, under 0.3 GPa, and another, PET-MAD, annealed them. VASP, in r²SCAN+rVV10 without spin, then relaxed each glass's atoms and volume at 0 K. The melts were cooled under a load, which was chosen to bring six trial glasses near their measured densities. So fast a quench leaves more disorder than a real glass has, and the composition may really crystallise or unmix.", "cell": "Number 4 of 6. One cell's values scatter about the glass's.", "atoms_in_the_cell": {"Ge": 50, "Se": 42, "Si": 8}, "structure": {"method": "A learned potential's quench, last relaxed in r²SCAN+rVV10 by our DFT code.", "cubic_cell_side_angstrom": 13.721, "positions_angstrom": {"Ge": [[1.7, 12.33, 8.32], [0.67, 7.69, 6.77], [0.71, 11.63, 6.18], [2.66, 8.71, 7.65], [9.75, 8.12, 4.23], [12.12, 0.99, 7.38], [10.49, 9.51, 6.2], [12.96, 5.26, 4.23], [13.21, 9.14, 10.33], [5.17, 8.24, 10.5], [4.06, 12.82, 7.6], [2.62, 11.78, 0.71], [6.6, 0.29, 5.48], [3.94, 9.44, 5.75], [3.69, 6.96, 8.92], [5.51, 11.01, 6.72], [11.2, 12.63, 4.09], [0.0, 0.23, 9.22], [5.51, 3.92, 4.26], [6.12, 1.97, 8.71], [8.96, 3.18, 4.0], [5.1, 7.62, 4.55], [1.31, 5.54, 5.56], [6.35, 9.55, 8.6], [7.24, 11.64, 4.98], [12.04, 7.43, 3.35], [12.99, 9.6, 5.99], [9.59, 11.87, 5.97], [0.75, 3.84, 10.71], [2.14, 10.52, 4.42], [13.08, 13.53, 5.4], [2.92, 9.38, 13.32], [9.59, 2.45, 10.19], [3.87, 5.55, 5.39], [0.92, 1.39, 11.23], [12.85, 1.76, 2.31], [7.49, 6.9, 4.01], [1.74, 10.13, 9.44], [0.22, 12.39, 0.67], [5.64, 10.63, 2.58], [9.85, 13.54, 8.02], [12.5, 12.41, 10.69], [1.63, 6.1, 9.99], [7.12, 4.21, 12.28], [0.16, 1.11, 0.06], [4.84, 7.4, 12.94], [0.69, 8.51, 1.22], [12.42, 11.28, 2.38], [13.63, 9.46, 3.57], [10.91, 9.76, 1.14]], "Se": [[3.09, 0.43, 11.26], [5.56, 0.72, 0.34], [1.34, 7.54, 11.99], [8.12, 1.45, 7.01], [12.29, 3.88, 9.67], [11.78, 10.84, 9.05], [8.45, 10.61, 9.05], [11.46, 4.77, 6.06], [4.29, 0.83, 5.96], [8.58, 12.79, 1.11], [12.59, 4.1, 2.21], [6.69, 5.71, 10.28], [4.63, 5.18, 7.62], [10.7, 0.88, 2.77], [5.19, 4.69, 2.03], [7.23, 2.03, 10.94], [3.42, 12.08, 2.99], [13.71, 4.43, 12.91], [9.01, 4.44, 1.81], [7.38, 7.7, 7.39], [3.87, 5.07, 12.64], [3.62, 10.28, 11.04], [7.17, 7.02, 13.65], [10.16, 10.01, 12.64], [6.65, 1.83, 3.56], [0.77, 0.93, 3.81], [9.22, 4.16, 8.3], [11.08, 13.71, 12.19], [7.69, 12.42, 11.48], [8.93, 9.45, 2.43], [2.33, 1.89, 0.86], [10.15, 7.53, 9.93], [1.78, 6.38, 1.78], [13.35, 6.97, 8.8], [9.68, 4.54, 11.91], [1.22, 3.64, 7.06], [4.52, 8.42, 2.38], [7.48, 4.88, 5.35], [5.62, 13.33, 9.29], [5.71, 10.58, 0.08], [11.94, 7.52, 0.9], [0.18, 11.21, 12.27]], "Si": [[6.72, 12.58, 13.52], [1.79, 5.73, 13.35], [9.28, 8.7, 8.15], [9.5, 12.18, 12.82], [8.94, 5.59, 10.0], [3.41, 0.2, 13.53], [7.19, 5.78, 1.87], [12.69, 3.34, 7.45]]}}, "density": {"method": "The volume that VASP's r²SCAN+rVV10 gave after the learned potential's quench.", "known_error": "It was about 4% under the measured density in 32 chalcogenide glasses and films.", "g_per_cm3": 4.61}, "thermal_conductivity": {"method": "Calculated by the harmonic theory of Allen and Feldman, in r²SCAN+rVV10 without spin, by our plane-wave PAW DFT code. That relaxed the cell's atoms again at its volume, to 0.003 eV/Å, and found its force constants by perturbation theory, at 300 eV and Γ. They were interpolated to 4×4×4 wavevectors. The long-ranged forces of the Born charges are left out in this cell, where the filled and empty levels at that k-point, which may be a defect's, lie within 0.5 eV, and the levels there are smeared by 0.05 eV. A mode's diffusivity sums its couplings to the others by the heat flux, and we gave that sum's delta function a Gaussian's standard deviation of 0.48 meV, which is four spacings of the lower half of the modes. The modes have Bose–Einstein statistics, and the structure is frozen at every temperature. Anharmonicity, the long free paths of sound waves, any electrons' heat and a film's interfaces are left out.", "known_error": "It usually reads low, and it failed its check on changes. For about 35 chalcogenide glasses and films at room temperature, it gave a median of about 0.75 of the measured value, and 0.6 to 1.15 for eight in ten. Most bulk selenides read about 0.7, as did Ge₂Sb₂Te₅, the best-measured film, while one laboratory's films and two Te-rich glasses mostly read high. It followed the changes among bulk Ge–Ga–Se glasses, but among like tellurides it did worse than assuming none. Other temperatures are unchecked, and many such glasses soften or crystallise below 600 K.", "at_300_k_w_per_m_k": 0.227, "along_x_y_and_z_at_300_k_w_per_m_k": [0.244, 0.215, 0.222], "by_temperature_w_per_m_k": {"100 K": 0.198, "150 K": 0.214, "200 K": 0.221, "250 K": 0.225, "300 K": 0.227, "400 K": 0.229, "500 K": 0.23, "600 K": 0.23}}, "run_times": ["r²SCAN+rVV10 relaxation, perturbation theory and Allen–Feldman sums in our DFT code (100 atoms): 779 s on 16 vCPUs (AMD EPYC)."]}